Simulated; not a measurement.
{"formula": "Ca2CdAs2", "space_group": "Cmc2_1", "property": "lattice thermal conductivity", "of": {"temperature_K": 600}, "method": {"name": "the phonons' Boltzmann equation with three-phonon, four-phonon and isotope scattering, and wave-like tunnelling between branches, on forces from r²SCAN+rVV10", "program": "The DFT code, phono3py 4.13 and FourPhonon 1.3, with our own scripts for the force constants", "known_error": "In our test of r²SCAN near 300 K on 7 crystals with such strongly damped phonons, it was typically a factor of 1.4 from the measured value, and mostly too low."}, "notes": ["The conductivity is a mean over directions, for the perfect lattice as it is at 0 K, whether or not that survives to this temperature.", "The force constants were fitted to the forces in 142 randomly displaced supercells, with Born charges found by perturbation theory with r²SCAN.", "The strongest bonds set the cubic forces' share, which says little of a loosely held atom.", "The carriers' medians are weighted by the heat that each mode carries, and that of the free path needn't be the product of the other two. These medians follow whichever modes still carry the heat, so more scattering can raise them.", "Branches are counted from the lowest at each wavevector.", "The phonons' mesh has 810 wavevectors, and a listed mode's share of the heat is that of all its equivalent wavevectors together. The modes nearest Γ also stand for the longer waves that the mesh misses, so their shares, and those of the lowest frequencies, depend on the mesh.", "Tunnelling between branches is in the conductivity, and is left out of the shares of the heat and of the medians.", "An element's sites are numbered in the order in which the structure lists them.", "Wavevectors q are in the reciprocal axes of the conventional cell. After ≡ comes the shortest equivalent one.", "The remaining notes are on the crystal's structure and ground state.", "The gap in r²SCAN+rVV10 is typically 20 to 30% too narrow, by our tests."], "caution": "Some of these results are doubtful; see the notes after them.", "structure": {"cell": {"a": 4.298, "b": 16.37, "c": 7.125}, "sites": [["Ca", "4a", 0, 0.0327, 0], ["Ca", "4a", 0, 0.2001, 0.3433], ["Cd", "4a", 0, 0.4015, 0.1643], ["As", "4a", 0, 0.1807, 0.7708], ["As", "4a", 0, 0.4356, 0.7879]], "relaxed_in": "r²SCAN+rVV10", "starting_structure": "a measured one from the Crystallography Open Database"}, "values": {"conductivity_W_per_m_K": 1.1, "conductivity_by_axis_W_per_m_K": {"a": 1.4, "b": 0.86, "c": 0.95}, "isotopically_pure_conductivity_W_per_m_K": 1.1, "conductivity_in_100_nm_grains_W_per_m_K": 0.87, "conductivity_by_axis_within_one_100_nm_grain_W_per_m_K": {"a": 1.1, "b": 0.69, "c": 0.78}, "frequency_below_which_heat_is_carried_in_100_nm_grains_cm-1": {"50%": 44, "90%": 137}, "percent_of_heat_by_the_lowest_three_branches_in_100_nm_grains": 74, "lattice_thermal_diffusivity_mm2_per_s": 0.65, "isochoric_heat_capacity_MJ_per_m3_K": 1.63, "heat_carriers": {"median_free_path_nm": 17, "median_speed_km_per_s": 2.3, "median_lifetime_ps": 5.4, "percent_of_heat_capacity_that_carries_half_the_heat": 0.5}, "frequency_below_which_heat_is_carried_cm-1": {"50%": 36, "90%": 120}, "percent_of_heat_by_frequency_cm-1": {"0 to 20": 17, "20 to 40": 36, "40 to 60": 22, "60 to 80": 8, "80 to 100": 3, "100 to 120": 3, "120 to 140": 3, "140 to 160": 2, "160 to 180": 2, "over 180": 4}, "percent_of_heat_by_branch": {"1": 27, "2": 24, "3": 28, "4": 2, "5": 2, "6": 1, "7 to 30": 15}, "modes_that_carry_the_most_heat": [{"branch": 3, "at": "q = (1/15, 0, 0)", "equivalent_wavevectors": 2, "frequency_cm-1": 26, "speed_km_per_s": 4.9, "lifetime_ps": 26, "percent_of_heat": 4.8}, {"branch": 2, "at": "q = (1/15, 1/3, 1/9)", "equivalent_wavevectors": 8, "frequency_cm-1": 27, "speed_km_per_s": 2.5, "lifetime_ps": 17, "percent_of_heat": 3.0}, {"branch": 3, "at": "q = (1/15, 0, 1/9)", "equivalent_wavevectors": 4, "frequency_cm-1": 34, "speed_km_per_s": 4.6, "lifetime_ps": 10, "percent_of_heat": 2.9}, {"branch": 3, "at": "q = (0, 1/3, 1/9)", "equivalent_wavevectors": 4, "frequency_cm-1": 36, "speed_km_per_s": 3.9, "lifetime_ps": 12, "percent_of_heat": 2.9}, {"branch": 3, "at": "q = (0, 0, 1/9)", "equivalent_wavevectors": 2, "frequency_cm-1": 18, "speed_km_per_s": 3.2, "lifetime_ps": 33, "percent_of_heat": 2.6}, {"branch": 1, "at": "q = (0, 0, 1/9)", "equivalent_wavevectors": 2, "frequency_cm-1": 13, "speed_km_per_s": 2.4, "lifetime_ps": 59, "percent_of_heat": 2.5}, {"branch": 1, "at": "q = (1/15, 0, 1/9)", "equivalent_wavevectors": 4, "frequency_cm-1": 17, "speed_km_per_s": 2.1, "lifetime_ps": 39, "percent_of_heat": 2.4}, {"branch": 3, "at": "q = (0, 1/3, 0)", "equivalent_wavevectors": 2, "frequency_cm-1": 30, "speed_km_per_s": 4.2, "lifetime_ps": 12, "percent_of_heat": 2.4}], "heat_capacity_weighted_anharmonic_linewidth_percent_of_frequency": 4.9, "cubic_forces_at_classical_thermal_displacements_percent_of_harmonic": 26, "four_phonon_percent_of_heat_carrying_phonons_scattering": 10, "tunnelling_percent_of_conductivity": 19}, "ground_state": {"method": "r²SCAN+rVV10", "program": "dft", "energy_above_hull_meV_per_atom": 0, "magnetic_order": "none"}, "notes_on_the_results": {"notes": ["The conductivity would be 9% higher without four-phonon scattering, and unchanged in the relaxation-time approximation.", "Our own correction for the longest sound waves, which phono3py's mesh samples poorly, gives 13% of the conductivity.", "The grains' walls are taken to scatter every phonon. The conductivity in grains includes 0.21 W/(m K) of tunnelling, which was calculated again with the walls' scattering added to the modes' widths. The values by axis within one grain include tunnelling.", "Tunnelling isn't calculated again for the mean values without four-phonon scattering and with one isotope of each element, but is held at 0.21 W/(m K).", "By the fitted force constants, the lowest optical mode at Γ is 71 cm⁻¹, moving the atoms mostly along b, with 63% of its kinetic energy on Cd and 31% on As (17% on As1 and 14% on As2); and the lowest mode of the waves that double the cell, at q = (1, 0, 1/2) ≡ (0, 1, 1/2), is 33 cm⁻¹, with 43% of its kinetic energy on As (33% on As1), 30% on Ca (23% on Ca2) and 27% on Cd. Under 40 cm⁻¹ the fit can be off by tens of cm⁻¹, and can hide a weak instability. A mode can be low because its atoms are heavy, so these shares needn't show which atom is held most loosely.", "At 600 K its phonons are strongly damped. Heat then also shifts their frequencies, which is left out, and can change the value by a third or more.", "A separate calculation of its harmonic spectrum, by frozen waves, found no imaginary mode at its own wavevectors."]}, "run_times": {"this_property": ["Drawing of randomly displaced supercells: 1 s on 4 vCPUs (AMD EPYC).", "r²SCAN+rVV10 single point, 114 runs: from 7 s (30 atoms, 12 k-points) to 50 s (50 atoms, 24 k-points) on 16 vCPUs (AMD EPYC), summing to 28 min.", "r²SCAN+rVV10 single point, 32 runs (30 atoms): from 24 s to 38 s (both of those: 2×2×2 k-mesh) on 4 vCPUs (AMD EPYC), summing to 15 min.", "r²SCAN DFPT permittivity and Born charges with their ground state (10 atoms, 120 k-points, further k-points of its own for the field's response): 37 s on 16 vCPUs (AMD EPYC).", "phono3py and FourPhonon, phonon Boltzmann transport with three-phonon scattering and randomly sampled four-phonon processes, after a fit of force constants to given forces (10 atoms, 810 three-phonon q-points): 4.0 min on 16 vCPUs (AMD EPYC).", "Together these used 9.8 vCPU-hours."]}}